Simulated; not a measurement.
{"formula": "YMoO3", "space_group": "Pnma", "property": "pair of antisites", "of": {"defect": "Mo and Y on each other's sites", "charge": 0}, "method": {"name": "r²SCAN+U (U = 2.7 eV on Mo) supercell, relaxed in a fixed cell", "program": "dft", "known_error": "It wasn't checked against measurement; in our tests larger cells changed it by up to 0.52 eV, and may change it by more where the two atoms aren't neighbours or leave their sites."}, "notes": ["Two nearby atoms of unlike elements, from among Mo and Y, were exchanged in an antiferromagnetic supercell of 80 atoms that repeats every 10.9 Å, and all atoms were relaxed in the fixed cell.", "Only the neutral defect was calculated, though in a crystal with a gap a charged one may cost less.", "The remaining notes are on the crystal's structure and ground state.", "The gap in r²SCAN+U may be too narrow, but a U on Mo or W can also open a gap in a crystal that is really a metal.", "r²SCAN+U can choose the wrong magnetic order, or give one to a crystal that really has none."], "caution": "Some of these results are doubtful; see the notes after them.", "values": {"energy_to_exchange_two_nearby_atoms_eV": 1.57}, "structure": {"cell": {"a": 5.802, "b": 7.851, "c": 5.432}, "sites": [["Y", "4c", 0.0679, 0.25, 0.4791], ["Mo", "4a", 0, 0, 0], ["O", "4c", 0.4348, 0.25, 0.6371], ["O", "8d", 0.1915, 0.5669, 0.6839]], "relaxed_in": "r²SCAN+U (U = 2.7 eV on Mo)", "starting_structure": "a calculated one from the Alexandria database"}, "ground_state": {"method": "r²SCAN+U", "program": "dft", "energy_above_hull_meV_per_atom": 0, "magnetic_order": "antiferromagnetic"}, "notes_on_the_results": {"notes": ["The cheapest pair is Mo–Y (3.19 Å), whose exchange takes 1.57 eV.", "The mean distance to the atoms that were nearest to each site goes from 2.12 to 2.22 Å with Y on Mo's site (6 O) and from 2.26 to 2.17 Å with Mo on Y's site (4 O, which end at 2.10 to 2.29 Å). The distances that shorten by 0.4 Å or more, to under 3.6 Å, are 1 O–Y from 2.82 to 2.40 Å, 1 Mo–O from 2.82 to 2.20 Å and 1 Mo–O from 3.91 to 3.51 Å.", "The exchanged atoms' moments: Mo +1.7 μB, against +1.7 on its own site. Each is counted in a sphere whose size follows the atom's shortest bond, so part of a change can come from that. The crystal's gap in r²SCAN+U is 3.16 eV, and the swap leaves no level deep in it, and no free electrons or holes.", "With a U, electrons can settle in several states. Those beside the swap weren't fully searched, and no start moved an electron between atoms, so a lower state may have been missed.", "One Y lies 6.4 Å away, about as far as the supercell reaches, yet its bond to one O, which is 4.9 Å from the defect, goes from 2.57 to 2.72 Å. So the distortion may be that of the defect and its copies together, and a lone one's may differ. A learned potential (PET-OMat) gave DFT its first guesses. It also pushed the atoms around this pair to look for other minima, and the lowest that it reached in that way led DFT to a higher form. Also relaxed: Mo–Y (3.28 Å) from its first guess, 0.03 eV higher; Mo–Y (3.19 Å) from a pushed guess, 0.11 eV higher; Mo–Y (3.47 Å) from its first guess, 0.12 eV higher; Mo–Y (3.28 Å) from a pushed guess, 0.19 eV higher; Mo–Y (3.47 Å) from a pushed guess, 0.23 eV higher.", "The remaining notes are on the crystal's structure and ground state.", "Learned potentials relaxed some other structures of this formula and put them higher, and DFT didn't calculate them, so one may still be lower."]}, "run_times": {"this_property": ["The learned potential PET-OMat, relaxations of a supercell with an antisite pair (80 atoms, 3 defect positions): 49 s on 16 vCPUs (AMD EPYC).", "r²SCAN+U relaxation in a fixed cell, 7 runs (80 atoms, 8 k-points, spin-polarised, 5 steps): 41 s to 2.4 min each on 16 vCPUs, summing to 11 min.", "r²SCAN+U single point, 10 runs (80 atoms, spin-polarised): from 46 s (8 k-points) to 2.9 min (16 k-points) on 16 vCPUs (Intel Xeon), summing to 15 min.", "r²SCAN+U single point, 2 runs (20 atoms, spin-polarised): 33 s (32 k-points) and 36 s (64 k-points) on 4 vCPUs (Intel Xeon).", "Together these used 7.2 vCPU-hours.", "Its runs, timed or not, include those on the perfect crystal."]}}